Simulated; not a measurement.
{"formula": "La4Au3Sn", "space_group": "Pmm2", "property": "electric field gradients and quadrupole couplings", "method": {"name": "r²SCAN", "program": "dft", "known_error": "These runs use the DFT code's usual PAW data, as the ground state did."}, "notes": ["The gradients are for atoms at rest. Vzz is the tensor's principal value of largest size. A coupling is the size of eQVzz/h, for the isotope's tabulated quadrupole moment Q (Stone, IAEA, INDC(NDS)-0833, 2021). A site's number counts its element's sites in the structure's order.", "Spin–orbit coupling is left out, which can move the gradients at and beside Au and Sn. In our tests it moved some heavy elements' by next to nothing, and Bi's in Bi₂Se₃ by over half.", "The gradients are those of the magnetic state, whose order, uneven filling of the orbitals or slight distortion can give a site a gradient or an asymmetry that the structure's symmetry forbids. Where it makes a site's atoms differ, the largest is given. An NQR line leaves out the hyperfine field of that order, which would split it."], "caution": "Some of these results are doubtful; see the notes after them.", "values": {"sites": {"La1": {"Vzz_1e21_V_per_m2": 7.64, "asymmetry": 0.16, "isotope": "139La", "quadrupole_coupling_size_MHz": 38.0, "highest_NQR_line_MHz": 8.13}, "La2": {"Vzz_1e21_V_per_m2": -1.6, "asymmetry": 0.51, "isotope": "139La", "quadrupole_coupling_size_MHz": 7.99, "highest_NQR_line_MHz": 1.67}, "La3": {"Vzz_1e21_V_per_m2": 2.01, "asymmetry": 0.47, "isotope": "139La", "quadrupole_coupling_size_MHz": 10.0, "highest_NQR_line_MHz": 2.1}, "La4": {"Vzz_1e21_V_per_m2": 2.49, "asymmetry": 0.87, "isotope": "139La", "quadrupole_coupling_size_MHz": 12.4, "highest_NQR_line_MHz": 2.44}, "Au1": {"Vzz_1e21_V_per_m2": 14.8, "asymmetry": 0.32, "Vzz_axis": "along a", "isotope": "197Au", "quadrupole_coupling_size_MHz": 196, "highest_NQR_line_MHz": 99.7}, "Au2": {"Vzz_1e21_V_per_m2": 11.2, "asymmetry": 1.0, "isotope": "197Au", "quadrupole_coupling_size_MHz": 147, "highest_NQR_line_MHz": 85.1}, "Au3": {"Vzz_1e21_V_per_m2": 15.4, "asymmetry": 0.43, "Vzz_axis": "along a", "isotope": "197Au", "quadrupole_coupling_size_MHz": 204, "highest_NQR_line_MHz": 105}, "Sn": {"Vzz_1e21_V_per_m2": -7.52, "asymmetry": 0.51}}}, "structure": {"cell": {"a": 4.24, "b": 4.735, "c": 11.578}, "sites": [["La", "1a", 0, 0, 0], ["La", "1b", 0, 0.5, 0.2857], ["La", "1c", 0.5, 0, 0.5083], ["La", "1d", 0.5, 0.5, 0.7718], ["Au", "1a", 0, 0, 0.7259], ["Au", "1b", 0, 0.5, 0.5579], ["Au", "1c", 0.5, 0, 0.2341], ["Sn", "1d", 0.5, 0.5, 0.0625]], "relaxed_in": "r²SCAN", "starting_structure": "a calculated one from the Alexandria database"}, "ground_state": {"method": "r²SCAN", "program": "dft", "energy_above_hull_meV_per_atom": 45, "magnetic_order": "ferromagnetic", "kind_of_order_is_decided_in_this_method": false}, "notes_on_the_results": {"notes": ["By Löwdin's projections in the DFT code, Au1's d orbitals hold 9.58 electrons, and dxy + dx²−y² − (dxz + dyz)/2 − dz² is −0.01, with z along the axis of Vzz; Au2's d orbitals hold 9.57 electrons, and dxy + dx²−y² − (dxz + dyz)/2 − dz² is 0.00, with z along the axis of Vzz; Au3's d orbitals hold 9.57 electrons, and dxy + dx²−y² − (dxz + dyz)/2 − dz² is −0.02, with z along the axis of Vzz. These counts move charge from anions to cations, so they compare only between sites with like neighbours, and to about 0.03 electron. A positive imbalance makes Vzz more positive, but uneven p orbitals, which aren't counted, often outweigh it.", "The gradient at Au1, Au2 and Au3 is less sure than the known error says. Those of linear gold(I) were 11 to 38% too small, and those of square-planar gold(III) up to 1.9 mm/s off, most of all where the measured one is near zero.", "At La1, La2, La3, La4 and Sn, a coarser mesh of k-points may change the gradient by up to a quarter, or by 0.04 × 10²¹ V/m² where it is small.", "Where the asymmetry is near 1, Vzz's sign and axis say little.", "The remaining notes are on the crystal's structure and ground state.", "The magnetic order is undecided, since the lowest states are too close to rank with confidence. DFT often gives a metal weak moments that the real one lacks, so this one's may not be real."]}, "run_times": {"this_property": ["r²SCAN single point with electric field gradients (8 atoms, 1,680 k-points, spin-polarised): 6.7 min on 16 vCPUs (Intel Xeon).", "r²SCAN single point with electric field gradients on a coarser k-mesh as a check (8 atoms, 792 k-points, spin-polarised): 2.3 min on 16 vCPUs (Intel Xeon).", "r²SCAN single point (8 atoms, 378 k-points, spin-polarised): 2.1 min on 16 vCPUs (AMD EPYC).", "Together these used 3.0 vCPU-hours."]}}